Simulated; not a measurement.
{"formula": "MgHBr", "space_group": "Pbca", "property": "band gap", "method": {"name": "HSE06, without phonons or spin–orbit coupling, but for the values that name the coupling", "program": "dft"}, "notes": ["HSE06's band edges were sought on its k-mesh, at points where the ground state's bands lie at or near their edges, and where its own levels pointed to a narrower gap. So a place that symmetry doesn't fix is usually taken from those bands, and is only rough.", "Coordinates of k are in the reciprocal axes of the conventional cell."], "values": {"band_gap_eV": 5.19, "gap_type": "indirect", "valence_top_at": "zone-boundary point k = (0.5, 0, 0)", "conduction_bottom_at": "near k = (0.29, 0.24, 0)", "least_direct_gap_eV": 5.39, "least_direct_gap_at": "near k = (0.36, 0.25, 0.05)", "band_gap_with_spin_orbit_eV": 5.17}, "structure": {"cell": {"a": 5.623, "b": 6.453, "c": 12.27}, "sites": [["Mg", "8c", 0.2084, 0.1318, 0.0431], ["H", "8c", 0.0769, 0.6416, 0.5466], ["Br", "8c", 0.0497, 0.5791, 0.8508]], "relaxed_in": "r²SCAN+rVV10", "starting_structure": "a calculated one from the Alexandria database"}, "ground_state": {"method": "r²SCAN+rVV10", "program": "dft", "energy_above_hull_meV_per_atom": 78, "band_gap_eV": 4.7, "magnetic_order": "none"}, "notes_on_the_results": {"notes": ["The gap with spin–orbit coupling is HSE06's, less the 0.02 eV that the coupling takes from the gap in r²SCAN on this structure."], "on_the_method": {"known_error": "In our tests on ten ionic halides to which it gave 4 to 6 eV, HSE06 was 1.1 to 2.6 eV narrower than the measured band gap."}}, "run_times": {"this_property": ["HSE06 single point with band energies (24 atoms, 18 k-points, bands at 8 k-points): 12 s on 16 vCPUs (AMD EPYC).", "r²SCAN single point (24 atoms, 24 k-points): 11 s on 4 vCPUs (Intel Xeon).", "r²SCAN single point (24 atoms, 100 k-points): 24 s on 16 vCPUs (Intel Xeon).", "r²SCAN single point with band energies (24 atoms, 24 k-points, bands at 49 k-points): 5 s on 16 vCPUs (AMD EPYC).", "r²SCAN single point with band energies, 2 runs (24 atoms, 24 k-points, bands at 15 k-points): 13 to 14 s each on 4 vCPUs (Intel Xeon).", "r²SCAN+SOC single point with band energies (24 atoms, 24 k-points, with a search for the band edges over many further k-points): 17 s on 16 vCPUs (Intel Xeon).", "Together these used 18 vCPU-minutes.", "Of these, the runs added for a study of the band edges with spin–orbit coupling (methods run: r²SCAN, r²SCAN+SOC) used 15 vCPU-minutes.", "A calculation may also rest on runs that weren't added for it."]}}